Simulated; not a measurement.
{"material": "amorphous In₈₄Sn₉Zn₇ oxide", "family": "amorphous oxide semiconductors", "design": {"base": "In", "second": "Sn", "second_percent": 9, "third": "Zn", "third_percent": 7, "fourth": null, "fourth_percent": 0}, "nominal_atomic_percent": {"In": 33.47, "O": 60.16, "Sn": 3.59, "Zn": 2.79}, "method": "One cell of this glass, which learned potentials quenched from the melt and DFT then relaxed. One cell's values scatter about the glass's. Springs kept the hot anions from pairing. So fast a quench leaves more disorder than a real glass has, and the composition may really crystallise or unmix. VASP then calculated the cells in r²SCAN+rVV10 at one k-point, without spin. A cell counts as relaxed if no force is over 0.15 eV/Å. A learned potential proposes how the ions follow a strain or a field, and directions in which it slides are pinned. That can leave one cell's modulus a fifth too high. The moduli are Voigt's averages, an upper bound. Neighbours are counted within 1.32 times the cation's usual distance to its three nearest anions, and their means are over the cations. The mean bond length averages each kind of bond's median. The formation energy is from the elements' crystals and molecules, whose runs had their own cutoff and k-meshes, with no correction. The electrons' responses are plain r²SCAN's. The spectrum is of independent electrons on a finer mesh, with the empty bands raised by HSE06's shift. Tauc's line is fitted where α is 30,000 to 200,000 per cm, and no gap is given where it ends well below the cells' lowest transitions. The index is at 633 nm, from ε∞ in a finite field, with that spectrum's dispersion.", "check_against_measurements": {"summary": "Against measurements on dense films and bulk glasses of oxides and oxynitrides, this method's mean error, and its root-mean-square error in a change, were: density 1% low and 5% (45 cases); Young's modulus 18% low and 21% (29 cases); index 1% high and 3% (34 cases); dielectric constant κ 3% low and 37% (76 cases); Tauc gap 13% low and 23% (31 cases, and 1 with no value). Over amorphous materials of all sorts, they were 1% high and 2% for 50 bond lengths, and 1% high and 13% for 53 coordination numbers. No formation energy or thermal conductivity was compared.", "properties": {"density": {"bar": "met", "least_change_taken_as_resolved": "12%"}, "Young's modulus": {"bar": "missed, with an error in a change of 21% (23% among films), against a bar of 11% and 64% for predicting no change", "least_change_taken_as_resolved": "26%"}, "refractive index": {"bar": "missed, with an error in a change of 4.1% among films, against a bar of 3.5% and 19% for predicting no change", "least_change_taken_as_resolved": "7%"}, "dielectric constant κ": {"bar": "missed, with an error in a change of 37% (45% among films), against a bar of 15% and 90% for predicting no change", "least_change_taken_as_resolved": "57%"}, "mean bond length": {"bar": "missed, with an error in a change of 2.7% among films, against a bar of 2% and 22% for predicting no change", "least_change_taken_as_resolved": "4%"}, "mean coordination number": {"bar": "missed, with an error in a change of 13% (15% among films), against a bar of 10% and 69% for predicting no change", "least_change_taken_as_resolved": "17%"}}}, "atoms_in_the_cell": {"In": 34, "O": 60, "Sn": 3, "Zn": 3}, "density_g_per_cm3": 6.602, "youngs_modulus_gpa": 88.458, "mean_coordination": 5.525, "mean_bond_length_angstrom": 2.139, "formation_energy_ev_per_atom": -1.732, "bulk_modulus_gpa": 93.834, "shear_modulus_gpa": 32.936, "failures": [], "structure_from_the_learned_potential": {"cubic_cell_side_angstrom": 11.117, "positions_angstrom": {"In": [[5.332, 2.196, 8.303], [6.895, 7.275, 3.119], [1.005, 1.418, 5.477], [8.865, 3.644, 9.987], [7.462, 10.383, 7.295], [6.88, 8.606, 10.572], [4.121, 7.124, 5.243], [2.014, 5.774, 3.303], [0.591, 5.717, 9.735], [10.219, 11.09, 9.982], [1.438, 7.984, 0.835], [3.668, 1.885, 2.773], [4.39, 10.933, 5.603], [3.76, 10.407, 10.773], [9.46, 8.099, 8.025], [1.31, 0.073, 1.655], [0.675, 6.2, 6.502], [3.77, 5.661, 8.505], [9.27, 9.298, 1.552], [6.423, 3.887, 1.875], [8.988, 2.161, 7.119], [4.298, 6.399, 0.577], [3.157, 3.076, 10.965], [9.716, 3.866, 4.096], [6.64, 2.081, 4.773], [1.375, 9.331, 5.242], [7.276, 0.773, 10.161], [10.203, 6.895, 3.74], [6.172, 10.953, 2.08], [9.147, 10.359, 4.66], [5.061, 8.724, 8.182], [3.546, 3.44, 5.779], [8.977, 6.0, 1.064], [6.386, 4.903, 5.841]], "O": [[2.371, 11.055, 6.226], [4.53, 3.153, 1.451], [4.148, 4.813, 10.291], [7.814, 3.496, 5.94], [3.729, 1.543, 9.609], [8.371, 10.177, 10.917], [10.351, 2.41, 5.519], [5.697, 9.582, 6.412], [9.3, 1.771, 10.866], [10.571, 7.594, 1.519], [0.768, 0.065, 8.662], [0.071, 10.81, 4.557], [2.727, 5.361, 5.276], [6.946, 1.546, 1.032], [7.919, 0.671, 5.705], [1.761, 5.164, 8.005], [5.211, 7.465, 9.89], [7.7, 4.496, 0.333], [0.157, 4.995, 2.851], [2.458, 2.379, 4.321], [2.072, 2.468, 7.128], [1.772, 7.427, 9.902], [8.251, 11.008, 2.781], [4.906, 4.268, 7.33], [1.954, 2.044, 1.401], [7.851, 2.851, 3.141], [10.154, 5.542, 5.368], [3.646, 8.427, 0.795], [5.304, 3.743, 4.404], [0.965, 7.356, 4.574], [1.654, 10.027, 10.98], [6.192, 6.766, 5.095], [7.807, 7.748, 1.072], [3.945, 7.245, 7.26], [10.356, 6.3, 8.196], [3.314, 9.859, 8.763], [5.766, 10.324, 0.079], [8.498, 5.726, 3.09], [5.999, 0.122, 8.62], [3.7, 7.045, 3.227], [7.222, 2.668, 8.977], [10.524, 8.995, 9.587], [3.482, 9.19, 4.744], [10.438, 11.045, 1.208], [5.821, 5.9, 1.889], [0.944, 8.369, 7.1], [3.694, 11.007, 1.847], [5.741, 9.066, 2.897], [10.415, 2.594, 2.431], [10.304, 4.951, 11.049], [7.407, 8.549, 8.546], [8.836, 0.47, 8.427], [10.133, 3.32, 8.404], [8.854, 8.527, 3.564], [5.264, 0.77, 3.793], [4.932, 1.724, 6.316], [2.238, 5.988, 1.191], [1.656, 9.326, 2.623], [9.034, 9.248, 6.402], [1.273, 3.682, 10.353]], "Sn": [[8.922, 1.53, 1.75], [3.708, 9.023, 2.713], [1.337, 9.198, 8.923]], "Zn": [[0.401, 3.698, 1.213], [2.497, 0.773, 8.139], [0.917, 3.267, 8.404]]}}, "structure_relaxed_by_dft": {"cubic_cell_side_angstrom": 11.085, "positions_angstrom": {"In": [[5.306, 2.205, 8.288], [6.871, 7.255, 3.112], [1.002, 1.409, 5.479], [8.852, 3.646, 9.949], [7.447, 10.339, 7.272], [6.845, 8.574, 10.534], [4.096, 7.105, 5.218], [2.003, 5.744, 3.277], [0.619, 5.691, 9.727], [10.21, 11.06, 9.971], [1.426, 7.982, 0.824], [3.664, 1.894, 2.778], [4.378, 10.903, 5.581], [3.732, 10.432, 10.741], [9.45, 8.069, 8.001], [1.285, 0.09, 1.697], [0.679, 6.17, 6.49], [3.779, 5.688, 8.503], [9.233, 9.263, 1.551], [6.411, 3.891, 1.876], [8.942, 2.148, 7.112], [4.274, 6.384, 0.579], [3.146, 3.076, 10.944], [9.677, 3.844, 4.102], [6.62, 2.078, 4.759], [1.365, 9.299, 5.208], [7.263, 0.764, 10.118], [10.169, 6.866, 3.736], [6.151, 10.924, 2.064], [9.132, 10.342, 4.638], [5.032, 8.726, 8.157], [3.537, 3.446, 5.777], [8.96, 5.979, 1.062], [6.378, 4.904, 5.838]], "O": [[2.354, 11.006, 6.201], [4.528, 3.146, 1.448], [4.15, 4.788, 10.266], [7.811, 3.497, 5.903], [3.725, 1.518, 9.615], [8.34, 10.14, 10.887], [10.319, 2.39, 5.519], [5.689, 9.546, 6.373], [9.294, 1.78, 10.837], [10.539, 7.569, 1.52], [0.755, 0.072, 8.611], [0.084, 10.796, 4.489], [2.703, 5.344, 5.259], [6.923, 1.544, 1.015], [7.896, 0.668, 5.692], [1.778, 5.15, 7.985], [5.181, 7.412, 9.835], [7.677, 4.482, 0.324], [0.136, 4.971, 2.852], [2.455, 2.364, 4.326], [2.095, 2.453, 7.112], [1.791, 7.413, 9.863], [8.219, 10.974, 2.777], [4.904, 4.277, 7.323], [1.945, 2.054, 1.409], [7.833, 2.84, 3.128], [10.115, 5.523, 5.372], [3.63, 8.417, 0.773], [5.287, 3.746, 4.39], [0.968, 7.327, 4.556], [1.627, 10.038, 10.953], [6.167, 6.755, 5.08], [7.777, 7.719, 1.065], [3.91, 7.255, 7.229], [10.325, 6.262, 8.207], [3.296, 9.849, 8.732], [5.741, 10.29, 0.065], [8.451, 5.695, 3.085], [5.968, 0.118, 8.581], [3.679, 7.023, 3.196], [7.221, 2.664, 8.912], [10.499, 8.961, 9.581], [3.474, 9.164, 4.721], [10.397, 11.004, 1.205], [5.791, 5.886, 1.892], [0.918, 8.343, 7.074], [3.679, 10.987, 1.848], [5.727, 9.038, 2.876], [10.402, 2.551, 2.455], [10.289, 4.927, 11.03], [7.39, 8.498, 8.512], [8.815, 0.447, 8.415], [10.112, 3.3, 8.371], [8.823, 8.497, 3.566], [5.254, 0.765, 3.784], [4.921, 1.724, 6.303], [2.21, 5.957, 1.159], [1.645, 9.297, 2.622], [9.051, 9.24, 6.386], [1.274, 3.657, 10.314]], "Sn": [[8.899, 1.523, 1.743], [3.697, 9.002, 2.695], [1.33, 9.176, 8.886]], "Zn": [[0.4, 3.667, 1.217], [2.511, 0.751, 8.116], [0.924, 3.242, 8.378]]}}, "run_times": ["melt and quench on the learned potential PET-MAD-S 1.6 (with VASP's single points, to correct its pressure), 6 runs (100 to 103 atoms): 3,142 to 5,934 s each on 16 vCPUs (AMD EPYC).", "r²SCAN+rVV10 relaxation in VASP, 6 runs (100 to 103 atoms): 1,105 to 7,392 s each on 16 vCPUs (AMD EPYC, Intel Xeon).", "r²SCAN response to a field in VASP, 4 runs (100 to 103 atoms): 1,816 to 8,974 s each on 16 vCPUs (AMD EPYC, Intel Xeon).", "r²SCAN+rVV10 force constants in VASP, 4 runs (100 to 103 atoms): 1,613 to 2,196 s each on 16 vCPUs (AMD EPYC, Intel Xeon).", "r²SCAN+rVV10 elastic constants in VASP, 6 runs (100 to 103 atoms): 2,426 to 4,031 s each on 16 vCPUs (AMD EPYC, Intel Xeon).", "HSE06 levels in VASP, 4 runs (100 to 103 atoms): 249 to 482 s each on 16 vCPUs (AMD EPYC, Intel Xeon).", "r²SCAN optical spectrum in VASP, 4 runs (100 to 103 atoms): 1,765 to 2,545 s each on 16 vCPUs (AMD EPYC)."]}